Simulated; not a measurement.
{"formula": "CuV2(PO4)3", "space_group": "C2", "property": "Bader charges", "method": {"name": "r²SCAN+U (U = 1 eV on V), with Bader's analysis of the density", "program": "our DFT code", "known_error": "In our tests on over 100 crystals, our DFT code's and VASP's mean charges of an element differed by 0.01 e in the median, and by about 0.3 e at most, in perchlorates, where our DFT code's match a calculation with all the electrons."}, "notes": ["Sites are numbered by element in the order of the structure's list, and are given only where an element's atoms differ by 0.05 e or more.", "A Bader charge is not an oxidation state: in a salt it's usually smaller, and in an alloy it also counts how the atoms share the space.", "Our own script averages the atoms' charges, and gives any maximum of the density on a bond between two like atoms of a non-metal or metalloid to those atoms.", "Electrons between the atoms, as in an electride, count as an atom's unless the density has a maximum there.", "The remaining notes are on the crystal's structure and ground state.", "r²SCAN binds monovalent Cu in oxides too weakly against divalent Cu and the metal, by about 0.1 eV for each Cu atom in our test against measurement. So it makes Cu₂O unstable against CuO and Cu, though the real one is stable.", "r²SCAN+U can choose the wrong magnetic order, or give one to a crystal that really has none.", "With a U, an order of the d orbitals can distort a crystal far more than it really does."], "caution": "The crystal's structure or ground state is in some doubt; see the notes after the results.", "structure": {"cell": {"a": 14.668, "b": 8.534, "c": 8.323, "beta": 124.48}, "sites": [["Cu", "4c", 0.2491, 0, 0.2491], ["V", "4c", 0.1077, 0.4919, 0.3264], ["V", "4c", 0.1077, 0.9896, 0.824], ["P", "2a", 0, 0.2001, 0], ["P", "2b", 0, 0.2812, 0.5], ["P", "4c", 0.1445, 0.6334, 0.993], ["P", "4c", 0.1453, 0.8499, 0.4947], ["O", "4c", 0.0337, 0.898, 0.3142], ["O", "4c", 0.0351, 0.5817, 0.8111], ["O", "4c", 0.06, 0.1813, 0.6844], ["O", "4c", 0.0636, 0.2969, 0.1842], ["O", "4c", 0.0873, 0.0897, 0.0097], ["O", "4c", 0.0897, 0.3874, 0.5155], ["O", "4c", 0.1566, 0.5861, 0.18], ["O", "4c", 0.1571, 0.9037, 0.6815], ["O", "4c", 0.1583, 0.8127, 0.002], ["O", "4c", 0.16, 0.6719, 0.5126], ["O", "4c", 0.2343, 0.9261, 0.4759], ["O", "4c", 0.2364, 0.5593, 0.9787]], "relaxed_in": "r²SCAN+U (U = 1 eV on V)", "starting_structure": "a calculated one from the Materials Project"}, "values": {"mean_charges_e": {"Cu": 1.16, "V": 2.27, "P": 3.9, "O": -1.45}, "charges_of_unlike_sites_e": {"V1": 2.22, "V2": 2.31, "O1": -1.44, "O2": -1.46, "O3": -1.44, "O4": -1.48, "O5": -1.43, "O6": -1.45, "O7": -1.46, "O8": -1.42, "O9": -1.45, "O10": -1.47, "O11": -1.46, "O12": -1.44}, "mean_basin_volumes_Å3": {"Cu": 11.7, "V": 7.0, "P": 2.8, "O": 14.9}}, "ground_state": {"method": "r²SCAN+U", "program": "our DFT code", "energy_above_hull_meV_per_atom": 24, "magnetic_order": "ferrimagnetic"}, "notes_on_the_results": {"notes": ["The remaining notes are on the crystal's structure and ground state.", "The crystal's relaxation began in space group R-3c with 36 atoms in the primitive cell, and didn't keep that symmetry.", "The crystal comes out as a metal with its U, which suits insulators: a U favours moments, and an order of charges or orbitals that would open a gap can be missed."]}, "run_times": {"this_property": ["Our DFT code, r²SCAN+U single point with Bader charges (36 atoms, 6×6×6 k-mesh, spin-polarised): 5.7 min on 16 vCPUs (AMD EPYC)."]}}